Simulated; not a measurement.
{"formula": "Sc2InB2", "space_group": "Cmmm", "property": "orbital make-up of the electronic states", "method": {"name": "r²SCAN, with Löwdin's projections of the states", "program": "our DFT code", "known_error": "In our tests on 61 crystals, our DFT code and VASP agreed within 0.05 eV on a centre and 1 point on a share nine times in ten, but another choice of orbitals often changes a share by 10 to 60% of itself, and typically moves a centre by 0.1 eV, or by 0.3 for an early metal's d and 0.7 for a metal's p."}, "notes": ["Our DFT code projects the states on free atoms' orbitals, made orthogonal by Löwdin's method, and our own script averages over energy, so counts and shares are approximate.", "A shell's centre is the mean energy of the middle 80% of its filled states, over all its element's atoms, and its marks are the means around their 10% and 90% points. Its count includes its share of the bonds, so a formally empty shell has one too.", "Energies are from the Fermi level, and states are counted down to −17 eV. A shell may have gaps between its marks, so its centre is a mean and needn't be a level. Weight in a distant band can pull a mark far out, and the centre too.", "Densities of states are of both spins, and are converged to about 5%, except beside narrow peaks and in dips. Those at the Fermi level are averaged over about 0.1 eV, so beside a steep edge they take in its tail.", "The rest of the states lies in shells that aren't named, such as most elements' outer s, or in no orbital, as between the atoms. Most metals' empty p shells aren't projected on, so their neighbours' counts and shares take in part of that weight.", "The d shell of Sc is wide enough to take in part of the neighbours' states, so its weight in the filled states and at the Fermi level can be too high.", "These states are calculated without spin–orbit coupling, which would split In 5p."], "values": {"filled_shells": {"Sc 3d": {"electrons_per_atom": 1.9, "centre_eV": -2.14, "lower_mark_eV": -6.7, "upper_mark_eV": -0.3}, "In 5s": {"electrons_per_atom": 1.1, "centre_eV": -6.22, "lower_mark_eV": -8.2, "upper_mark_eV": -3.2}, "In 5p": {"electrons_per_atom": 2.3, "centre_eV": -2.77, "lower_mark_eV": -6.9, "upper_mark_eV": -0.8}, "B 2p": {"electrons_per_atom": 2.6, "centre_eV": -3.57, "lower_mark_eV": -7.8, "upper_mark_eV": -1.1}}, "states_at_the_fermi_level_per_eV_per_atom": 0.36, "mean_states_per_eV_per_atom_in_ranges_from_the_fermi_level": {"−1.5 to 0 eV": 0.43, "−0.3 to 0 eV": 0.35, "0 to 0.3 eV": 0.43, "0 to 1.5 eV": 0.35}, "shares_at_the_fermi_level_percent": {"Sc 3d": 68, "B 2p": 15, "In 5p": 10, "In 5s": 1, "the rest": 5}, "states_at_the_fermi_level_per_eV_per_atom_of_its_element": {"Sc 3d": 0.61, "In 5s": 0.019, "In 5p": 0.19, "B 2p": 0.14}}, "structure": {"cell": {"a": 3.203, "b": 12.579, "c": 3.634}, "sites": [["Sc", "4i", 0, 0.1471, 0], ["In", "2c", 0.5, 0, 0.5], ["B", "4j", 0, 0.2797, 0.5]], "relaxed_in": "r²SCAN", "starting_structure": "a calculated one from the Open Quantum Materials Database"}, "ground_state": {"method": "r²SCAN", "program": "our DFT code", "energy_above_hull_meV_per_atom": 98, "magnetic_order": "none"}, "notes_on_the_results": {"notes": ["Within 1.5 eV of the Fermi level the density of states, per eV and atom and averaged over about 0.1 eV, is highest (0.71) at the upper end of that range. Within 1.5 eV of the Fermi level it is lowest (0.23) at +0.75 eV."]}, "run_times": {"this_property": ["Our DFT code, r²SCAN single point with density of states (5 atoms, 1,210 k-points, 7,938-point k-mesh for the density of states): 28 s on 16 vCPUs (Intel Xeon)."]}}